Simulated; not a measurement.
{"fragment": "SiH3SiH2", "formula": "Si2H5", "covered_by": "Si*, 8 in the cell, or 8.2 a nm²", "face": "CsCl-type RuSi(110)", "about": "Part of a network of reactions for the thermal atomic layer deposition of RuSi on itself. The slab was cut from the crystal at rev-vdW-DF2's lattice (a = 2.931 Å), and is 6.3 Å thick, with its lowest 50% of atoms held and Ru and Si outermost. In rev-vdW-DF2 it had the lowest surface energy of 8 endings of 5 low-index faces that aren't polar, each in its smallest cell, at chemical potentials midway between those of the film's equilibria with its two neighbouring solids. In rev-vdW-DF2's tests of this slab with Cl, CO and an adatom, a finer k-mesh than the energies' moved an energy of adsorption by up to 0.03 eV (1.5%), a wider cell (where the site was the same) by 0.02 eV (1.1%), and more held layers by 0.04 eV (2.2%), where the percentages are of those energies' mean size. The film is taken to be this form of the crystal, though it may grow in another, or be amorphous.", "method": "Plane-wave PAW DFT in our DFT code. rev-vdW-DF2 made the structures and vibrations, from starts that learned potentials proposed, and r²SCAN+rVV10, optB88-vdW and RPBE are single points on those structures. optB88-vdW is close kin to rev-vdW-DF2, so their agreement shows little. RPBE has no dispersion, so it binds large fragments too weakly, to the slab and to each other. A star marks what is adsorbed. Energies are electronic, with no zero-point energy unless they say so. PET-MAD ran with D3 dispersion. The slab is Ru32Si32, with its lowest 32 atoms held, in a cell of 0.97 nm² by 25 Å, with a dipole correction. Its k-mesh is 2×2 shifted for structures and 3×3 for energies, which are extrapolated from a Gaussian smearing of 0.2 eV. Each energy had a search for lower electronic states. rev-vdW-DF2's also tested for a magnet, and the other methods have spin only where it found one. In a bond or a structure the slab's atoms are marked (s) and the layer's (l), and z is from the slab's highest atom under the layer alone. Atoms count as bonded within 1.22 times the sum of their covalent radii plus 0.1 Å, and hollows of different stacking aren't told apart. Wavenumbers are with the slab held still, so by the reduced mass the stretch of a bond to one of its atoms is too low, by up to about half where that atom is much the lighter. The layer is held still too, so the stretch of a heavy atom's bond to one of its light atoms can be several times too low. The layer serves as the surface. Its atoms stay near their places in the lowest arrangement found in which all touch the slab, and none of the slab's moves by over about 1.8 Å. Each energy is taken against that layer alone. Whatever the equation names is added to the whole layer. Whether such a layer would form, or last at a process's temperature, isn't tested here.", "the_layer_alone_in_rev-vdW-DF2": {"copies_by_their_bonds": {"Si to 2 Ru and 1 Si": 4, "Si to 1 Ru and 1 Si": 4}, "contacts_of_bonding_length_between_copies": {"Si–Si": 10}}, "known_errors": ["Against 9 binding energies of H, O and small molecules on Ru, Rh and Ir, derived from measurements, the mean absolute error was 0.33 eV (29% of the mean size) in rev-vdW-DF2, 0.49 (43%) in r²SCAN+rVV10, 0.33 (29%) in optB88-vdW and 0.29 (25%) in RPBE. In rev-vdW-DF2, all of them were too strong. RPBE's error is mostly that of NH₃ and two alkanes, which it binds too weakly or not at all. In rev-vdW-DF2, 7 differences between them of over 0.2 eV (0.61 on average) were 25% off, and 100% had the right sign. So rev-vdW-DF2 missed our pass mark (0.2 eV and 25%, with differences under 50% off and 85% right in sign). Trends between faces are barely tested. No measured case had a halogen, a precursor or a large ligand, or was on Mo or a compound.", "That check is of clean faces. Among spectators only two values were checked, water's binding among O on Ru and CO's barrier to burning among O on Rh (with 0.44 of a layer, against the measured 0.5), and the mean absolute error was 0.18 eV (20% of the mean size) in rev-vdW-DF2, 0.33 (37%) in r²SCAN+rVV10, 0.18 (21%) in optB88-vdW and 0.27 (30%) in RPBE. These are too few for a pass.", "A lower arrangement may exist. A fragment that is no step's reactant has seldom had such a start.", "Of 161 random states and tops on covered faces, a search twice as long from another seed found one lower by over 0.1 eV for 29 (18%), by 1.12 eV at most, and only a higher one for 25. It found one for 1 of the 2 that had none.", "In 14 random cases with no spin in the narrower cells, VASP's r²SCAN+rVV10 gave the saddles' heights over their two ends within 0.008 eV of this program's on average (1.0% of their mean size), and 0.04 eV at worst."], "search": "The learned potential PET-MAD relaxed 40 starts, and then 16 changes to the lowest. Another learned potential relaxed the lowest again, with more starts. DFT relaxed 5 of the proposed structures.", "reaction": "2 SiH4(g) → SiH3SiH2* + 1.5 H2(g)", "its_energy_eV": {"covered": {"rev-vdW-DF2": -0.84, "r²SCAN+rVV10": -0.95, "optB88-vdW": -0.83, "RPBE": -0.13, "range": "0.82 eV, 119% of their mean size (0.12 eV without RPBE)", "signs": "agree"}, "clean": {"rev-vdW-DF2": -2.38, "r²SCAN+rVV10": -2.55, "optB88-vdW": -2.12, "RPBE": -1.42}}, "rise_from_the_clean_face_eV": {"rev-vdW-DF2": 1.54, "r²SCAN+rVV10": 1.6, "optB88-vdW": 1.29, "RPBE": 1.29, "range": "0.31 eV, 22% of their mean size (0.31 eV without RPBE)", "signs": "agree"}, "in_rev-vdW-DF2": {"bonded": "Si to 1 Si", "bonded_on_the_clean_face": "Si to 2 Ru and 2 Si; Si to 2 Ru; H to 1 Ru", "bonds_to_the_slab_Å": {"Si1–Si(l)": [2.34]}, "own_bonds_Å": {"Si1–H2": 1.5, "Si1–H3": 1.5, "Si1–Si4": 2.35, "Si4–H5": 1.49, "Si4–H6": 1.5, "Si4–H7": 1.5}, "bader_charge_e": 0.14, "bader_charges_e": {"Si1": 1.35, "H2": -0.64, "H3": -0.63, "Si4": 2.0, "H5": -0.65, "H6": -0.64, "H7": -0.65}, "work_function_eV": {"the_layer_alone": 4.81, "with_it": 4.65}, "wavenumbers_cm-1": "40 63 73 91 172 268 342 419 477 495 644 656 814 880 898 908 2109 2121 2134 2149 2152", "structure_Å": "Si1 0.00 0.00 3.97; H2 -0.80 -0.82 4.94; H3 -0.20 1.45 4.31; Si4 2.27 -0.57 4.00; H5 2.44 -1.92 3.38; H6 2.80 -0.60 5.40; H7 3.03 0.45 3.21; Si(l) -0.89 -0.23 1.82"}, "doubts": ["Some of these results are doubtful; see the notes after them."], "notes_on_the_results": {"doubts": ["SiH3SiH2* moves an atom of the slab or the layer by 0.87 Å, so it doesn't simply lie on the face as that was cut.", "In rev-vdW-DF2 2 of 5 starts of SiH3SiH2* didn't stay as they were. The lowest of those became SiH3SiH* + H*, 0.11 eV below the given state, which may be short-lived.", "SiH3SiH2* on the clean face is 0.63 eV higher in rev-vdW-DF2 in the lowest pose found with no bond past the usual limit.", "In rev-vdW-DF2 1 of 6 starts of SiH3SiH2* on the clean face didn't stay as they were. The lowest of those became SiH2SiH2* + H*, 0.37 eV above the given state, which may be short-lived."]}, "run_times": ["a search for a fragment's layers with the learned potential PET-MAD (84 atoms): 1,604 s on 16 vCPUs (AMD EPYC).", "anneals by molecular dynamics, and relaxations with a learned potential, and not DFT (72 atoms): 95 s on one shared H100.", "relaxations with a learned potential, and not DFT, 2 runs (72 to 79 atoms): 2 to 18 s each on one shared H100.", "rev-vdW-DF2 relaxation of a slab in our DFT code, 10 runs (72 to 79 atoms): 41 to 267 s each on 16 vCPUs (AMD EPYC, Intel Xeon).", "rev-vdW-DF2 single point on a slab in our DFT code, with a search for lower electronic states, 4 runs (72 to 79 atoms): 14 to 330 s each on 16 vCPUs (AMD EPYC, Intel Xeon).", "a search for a fragment's poses with the learned potential PET-MAD (79 atoms): 277 s on 16 vCPUs (AMD EPYC).", "r²SCAN+rVV10 single point on a slab in our DFT code, with a search for lower electronic states, 2 runs (72 to 79 atoms): 129 to 169 s each on 16 vCPUs (Intel Xeon).", "optB88-vdW single point on a slab in our DFT code, with a search for lower electronic states, 2 runs (72 to 79 atoms): 27 to 28 s each on 16 vCPUs (AMD EPYC).", "RPBE single point on a slab in our DFT code, with a search for lower electronic states, 2 runs (72 to 79 atoms): 28 to 36 s each on 16 vCPUs (AMD EPYC, Intel Xeon).", "rev-vdW-DF2 force constants of an adsorbate by finite differences in our DFT code, 2 runs (79 atoms): 219 to 514 s each on 16 vCPUs (Intel Xeon)."]}